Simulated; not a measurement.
{"formula": "Cu5Sb", "space_group": "Cmmm", "property": "orbital make-up of the electronic states", "method": {"name": "r²SCAN, with Löwdin's projections of the states", "program": "our DFT code", "known_error": "In our tests on 61 crystals, our DFT code and VASP agreed within 0.05 eV on a centre and 1 point on a share nine times in ten, but another choice of orbitals often changes a share by 10 to 60% of itself, and typically moves a centre by 0.1 eV, or by 0.3 for an early metal's d and 0.7 for a metal's p."}, "notes": ["Our DFT code projects the states on free atoms' orbitals, made orthogonal by Löwdin's method, and our own script averages over energy, so counts and shares are approximate.", "A shell's centre is the mean energy of the middle 80% of its filled states, over all its element's atoms, and its marks are the means around their 10% and 90% points. Its count includes its share of the bonds, so a formally empty shell has one too.", "Energies are from the Fermi level, and states are counted down to −12 eV, or −17 for Sb 5s and Sb 5p. A shell may have gaps between its marks, so its centre is a mean and needn't be a level. Weight in a distant band can pull a mark far out, and the centre too.", "Densities of states are of both spins, and are converged to about 5%, except beside narrow peaks and in dips. Those at the Fermi level are averaged over about 0.1 eV, so beside a steep edge they take in its tail.", "The rest of the states lies in shells that aren't named, such as most elements' outer s, or in no orbital, as between the atoms. Most metals' empty p shells aren't projected on, so their neighbours' counts and shares take in part of that weight.", "These states are calculated without spin–orbit coupling, which would split Sb 5p."], "structure": {"cell": {"a": 3.795, "b": 11.166, "c": 3.782}, "sites": [["Cu", "2a", 0, 0, 0], ["Cu", "4i", 0, 0.3238, 0], ["Cu", "4j", 0, 0.1726, 0.5], ["Sb", "2c", 0.5, 0, 0.5]], "relaxed_in": "r²SCAN", "starting_structure": "a calculated one from the Alexandria database"}, "values": {"filled_shells": {"Cu 3d": {"electrons_per_atom": 9.8, "centre_eV": -3.19, "lower_mark_eV": -4.5, "upper_mark_eV": -2.0}, "Sb 5s": {"electrons_per_atom": 1.7, "centre_eV": -10.11, "lower_mark_eV": -12.3, "upper_mark_eV": -2.4}, "Sb 5p": {"electrons_per_atom": 4.0, "centre_eV": -4.56, "lower_mark_eV": -7.5, "upper_mark_eV": -0.7}}, "states_at_the_fermi_level_per_eV_per_atom": 0.29, "mean_states_per_eV_per_atom_in_ranges_from_the_fermi_level": {"−1.5 to 0 eV": 0.4, "−0.3 to 0 eV": 0.32, "0 to 0.3 eV": 0.27, "0 to 1.5 eV": 0.24}, "shares_at_the_fermi_level_percent": {"Sb 5p": 31, "Cu 3d": 29, "Sb 5s": 3, "the rest": 37}, "states_at_the_fermi_level_per_eV_per_atom_of_its_element": {"Cu 3d": 0.1, "Sb 5s": 0.054, "Sb 5p": 0.54}}, "ground_state": {"method": "r²SCAN", "program": "our DFT code", "energy_above_hull_meV_per_atom": 83, "magnetic_order": "none"}, "notes_on_the_results": {"notes": ["Within 1.5 eV of the Fermi level the density of states, per eV and atom and averaged over about 0.1 eV, is highest (0.52) at −1.40 eV. Within 1.5 eV of the Fermi level it is lowest (0.20) at the upper end of that range."]}, "run_times": {"this_property": ["Our DFT code, r²SCAN single point with density of states (6 atoms, 900 k-points, 5,508-point k-mesh for the density of states): 23 s on 16 vCPUs (AMD EPYC)."]}}